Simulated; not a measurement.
{"formula": "Ca2(Se2O5)(SeO3)", "space_group": "P-1", "property": "surface energy and band edges", "of": {"face": "(0 2 1)", "termination": "half a plane of O, with SeO (out of CaSeO3) at 1.52 Å, O at 1.68 Å, Se (out of SeO) at 1.77 Å, O (out of SeO) at 2.63 Å, CaO2 (out of CaSeO3) at 2.90 Å, Ca at 3.07 Å, Se at 3.19 Å, O at 3.33 Å, 2 O at 3.61 Å, half a plane of O at 4.39 Å and O at 4.68 Å beneath it as cut"}, "method": {"name": "r²SCAN on a slab", "program": "dft"}, "notes": ["The cut isn't flat, but goes round some atoms.", "The cut breaks 7.4 Ca–O (2.31 to 2.46 Å) bonds per nm², for the two new faces together.", "The slab is bare and stoichiometric. A learned potential (PET-OMat) chose its cut and starting positions, from which r²SCAN relaxed it, with its middle held.", "The remaining notes are on the crystal's structure and ground state.", "The gap in r²SCAN is typically 20 to 30% too narrow, by our tests."], "caution": "Some of these results are doubtful; see the notes after them.", "structure": {"cell": {"a": 5.521, "b": 8.255, "c": 8.725, "alpha": 92.8, "beta": 95.91, "gamma": 97.33}, "sites": [["Ca", "2i", 0.2079, 0.3392, 0.0381], ["Ca", "2i", 0.258, 0.5442, 0.6525], ["Se", "2i", 0.225, 0.1774, 0.4207], ["Se", "2i", 0.2734, 0.9435, 0.8177], ["Se", "2i", 0.3242, 0.6899, 0.2396], ["O", "2i", 0.0054, 0.0222, 0.3112], ["O", "2i", 0.0484, 0.3147, 0.4782], ["O", "2i", 0.0484, 0.5733, 0.1788], ["O", "2i", 0.1819, 0.7547, 0.8702], ["O", "2i", 0.2486, 0.0731, 0.9628], ["O", "2i", 0.3674, 0.2668, 0.2798], ["O", "2i", 0.4114, 0.6267, 0.4159], ["O", "2i", 0.4903, 0.4178, 0.86]], "relaxed_in": "r²SCAN", "starting_structure": "a calculated one from the Materials Project", "slab": {"atoms": 130, "thickness_A": 18.0, "surface_cell": {"a": 5.52, "b": 19.66, "gamma": 87.8}}}, "values": {"surface_energy_J_per_m2": null, "ionisation_energy_eV": null, "electron_affinity_eV": null}, "ground_state": {"method": "r²SCAN", "program": "dft", "energy_above_hull_meV_per_atom": 0, "magnetic_order": "none"}, "notes_on_the_results": {"notes": ["More than 3.5 Å below the face, neighbouring atoms move 1.4 Å against each other as the slab relaxes, so it may no longer be a piece of this crystal. So its figures are unreliable, and none is given as a value."], "on_the_method": {"known_error": "None applies, since it gives no value."}}, "run_times": {"this_property": ["The learned potential PET-OMat, first guess at the structure, which DFT may not use (26 atoms): 14 s on 4 vCPUs (AMD EPYC).", "The learned potential PET-OMat, screening and relaxations of candidate slabs, 4 runs: from 2.9 min (at most 128 atoms, 1 face) to 17 min (at most 128 atoms, 17 faces) on 16 vCPUs (AMD EPYC), summing to 31 min.", "r²SCAN relaxation in a fixed cell, 6 runs (cell with vacuum): from 29 s (52 atoms, 6 k-points, 7 steps) to 2.3 min (130 atoms, 3 k-points, 13 steps) on 16 vCPUs (AMD EPYC), summing to 5.3 min.", "r²SCAN single point, 11 runs: from 9 s (26 atoms, 36 k-points) to 2.4 min (130 atoms, 8 k-points, cell with vacuum) on 16 vCPUs (AMD EPYC), summing to 6.6 min.", "r²SCAN single point with band energies, 3 runs (cell with vacuum): from 1.7 min (78 atoms, 12 k-points, bands at 29 k-points) to 4.0 min (130 atoms, 8 k-points, bands at 14 k-points) on 16 vCPUs (AMD EPYC), summing to 7.6 min.", "r²SCAN single point with band energies, 2 runs (26 atoms, bands at 1 k-point): 18 s (18 k-points) and 19 s (20 k-points) on 4 vCPUs (AMD EPYC).", "HSE06 single point with band energies (26 atoms, 18 k-points, bands at 2 k-points): 31 s on 16 vCPUs (AMD EPYC).", "HSE06 single point, 2 runs (52 atoms, 6 k-points, cell with vacuum): 82 to 90 s each on 16 vCPUs (AMD EPYC).", "Together these used 14 vCPU-hours.", "These runs were for 3 cuts of its faces together."]}}